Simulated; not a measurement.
{"formula": "BaCaV2O7", "space_group": "Pnma", "property": "a calculation that gave no result", "of": {"calculation": "a search for hops in a learned potential", "settings": {"ion": "O", "by": "interstitial"}}, "method": {"name": "a search for hops in a learned potential, for the crystal as relaxed in r²SCAN", "program": "UPET 0.3.1, and the DFT code"}, "notes": ["The remaining notes are on the crystal's structure and ground state.", "In our tests on thirteen oxides of pentavalent V, the gap in r²SCAN was from 13% narrower than the measured one to 30% wider, and more often wider."], "structure": {"cell": {"a": 15.481, "b": 5.786, "c": 7.418}, "sites": [["Ba", "4c", 0.2131, 0.25, 0.1376], ["Ca", "4c", 0.4463, 0.25, 0.3854], ["V", "4c", 0.1436, 0.25, 0.6615], ["V", "4c", 0.441, 0.25, 0.8051], ["O", "4c", 0.0369, 0.25, 0.559], ["O", "4c", 0.2237, 0.25, 0.5135], ["O", "4c", 0.3522, 0.25, 0.9261], ["O", "8d", 0.0587, 0.5197, 0.1596], ["O", "8d", 0.1545, 0.0164, 0.7969]], "relaxed_in": "r²SCAN", "starting_structure": "a calculated one from the Materials Project"}, "ground_state": {"method": "r²SCAN", "program": "dft", "energy_above_hull_meV_per_atom": 0, "magnetic_order": "none"}, "notes_on_the_results": {"notes": ["No barrier is given for interstitial O, since the search in the learned potential failed to reach the saddle of a hop that may decide the barrier, and a second search, in PET-OMat, gave no sound path either. So DFT had no sound path to calculate. The search ran in the learned potential PET-MAD, in a supercell of 88 atoms that repeats every 9.4 Å, with the crystal's lattice held. The interstitial and its saddles were then relaxed again in a cell of 264 atoms (14.8 Å), whose energies are given. The potential has no notion of charge. The interstitial can rest in several forms. Form A is at (0.24, 0.75, 0.08), with 1 V at 1.90 Å and 1 O at 1.45 Å. Form B, which is 0.09 eV higher, is at (0.18, 0.75, 0.33), with 1 V at 1.87 Å and 1 O at 1.46 Å. Form C, which is 0.25 eV higher, is at (0.11, 0.58, 0.17), with 1 V at 1.91 Å and 1 O at 1.46 Å. Form D, which is 0.30 eV higher, is at (0.16, 0.62, 0.40), with 1 V at 1.87 Å and 1 O at 1.47 Å. Form E, which is 0.29 eV higher, is at (0.21, 0.08, 0.80), with 1 V at 1.90 Å and 1 O at 1.46 Å. Form F, which is 0.31 eV higher, is at (0.37, 0.07, 0.16), with 1 V at 1.94 Å and 1 O at 1.47 Å. Form H, which is 0.38 eV higher, is at (0.07, 0.66, 0.07), with 1 V at 1.84 Å and 1 O at 1.46 Å. Form I, which is 0.39 eV higher, is at (0.49, 0.19, 0.03), with 1 V at 1.91 Å and 1 O at 1.44 Å. Form J, which is 0.40 eV higher, is at (0.03, 0.12, 0.56), with 2 V at 2.01 Å and 1 O at 1.48 Å. Form K, which is 0.44 eV higher, is a pair of O atoms 1.45 Å apart that share one O4 site. Form L, which is 0.67 eV higher, is at (0.08, 0.18, 0.46), with 1 V at 1.90 Å and 1 O at 1.44 Å. Form G is 0.32 eV higher. Energies are counted from the interstitial's lowest form. The interstitial's lowest hops are one from form D to form D, in which 2 atoms move together, by 0.79 and 0.79 Å, with its saddle at 0.31 eV; one from form B to form D, in which 2 atoms move together, by 0.84 and 0.79 Å, at 0.31 eV; one from form E to form F, in which 2 atoms move together, by 1.16 and 0.99 Å, at 0.33 eV; one from form H to form K, in which the interstitial only turns in place, 2 atoms moving by 0.84 and 0.81 Å, at 0.51 eV; one from form I to form J, in which 2 atoms move together, by 1.09 and 0.78 Å, at 0.55 eV. Of 120 candidate hops, 28 were followed to a saddle. The search dropped 34 of the 120 beforehand, for lying over about 5 eV halfway or for sliding to another resting place. As the potential relaxes them, without DFT, the hops that it followed to a saddle cross the crystal along b at 0.72 eV, which is at best an upper limit. That figure doesn't count as a value. As the potential relaxes it, a form of the interstitial has equivalent places 0.7 Å apart, which the search counts as one. No saddle was sought for the step between them, so if the path needs that step, the barrier may be higher. Halfway along, and roughly relaxed by the potential in the smaller cell, one hop whose saddle wasn't reached lies at 0.27 eV. The search broke down there, so that is no result. The search was then repeated with PET-OMat as the potential. As the potential relaxes them, without DFT, the hops that it followed to a saddle cross the crystal along b at 0.84 eV, which is at best an upper limit. That figure doesn't count as a value. Halfway along, and roughly relaxed by the potential in the smaller cell, 2 hops whose saddles weren't reached lie at 0.17 eV (though its saddle is probably over 0.30) and 0.46 eV. The search broke down there, so that is no result. One of their bands had its highest image at 4.00 eV when given up, which is no result either. Every barrier, place, length and energy here, but the perfect crystal's, comes from structures that the learned potential relaxed and DFT didn't. Fixed settings of the search for hops, unless a run says otherwise: BFGS relaxes the defect's forms to 0.015 eV/Å or for 150 steps, whichever comes first. Each hop is first relaxed halfway along, in up to 5 of the roomiest ways past the atoms in between. Only hops that may bear on a barrier, and a few more, get a band, by one of those ways. Another way gets one only if its middle lies below that band's top, so a lower way can be missed. A band starts with 5 to 9 images between its ends, and has springs of 1 eV/Å² and the improved tangent. FIRE moves it to 0.3 eV/Å or for 25 steps, and then, with its top image climbing and looser limits for the others, to 0.04 eV/Å or for 80 steps. A band that passes a resting place is split there. A top image that hasn't settled is then moved on its own, by BFGS. A hop is given up if its ends relax to other places, if over 0.12 eV/Å is left on its top image, or if an atom jumps over 2.2 Å between images. In a larger cell BFGS relaxes each form and saddle to 0.01 eV/Å or for 110 steps, with a saddle kept from moving along its unstable mode, or along its band if none is found. It counts as lost there if its fastest atom's distance to one of its 4 nearest neighbours changes by over 0.3 Å. Any band still running 120 minutes into the search is stopped, and so is any relaxation at 180 minutes. Fixed settings of the denser bands in PET-MAD: up to 12 hops that still have no saddle, and may decide the easiest path or the barrier that was asked for, get such bands from two starts, and keep the lower. Those have 7 to 35 images between their ends, whatever number the run has set, and springs of 5 eV/Å². FIRE moves them whole for up to 250 steps, and only then do their top images climb, by BFGS. They are given up 220 minutes into the search, and in this potential the search's other two limits on time are 180 minutes longer than usual. Within one search, any second potential only recalculates the energies, with no atom moved, and its figures aren't given here."]}, "run_times": {"this_calculation": ["The learned potential PET-MAD, relaxations and nudged elastic bands for an interstitial's hops, then single points of the smaller cell in PET-OMat (89 atoms, at least 28 paths, minima and saddles relaxed again with 265 atoms): 5.2 h on 16 vCPUs (AMD EPYC).", "The learned potential PET-OMat, relaxations and nudged elastic bands for an interstitial's hops, then single points of the smaller cell in PET-MAD (89 atoms, at least 29 paths, minima and saddles relaxed again with 265 atoms): 5.2 h on 16 vCPUs (AMD EPYC).", "Together these used 166 vCPU-hours."]}}